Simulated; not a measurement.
{"material": "amorphous SiO₂ on GaSb", "family": "amorphous insulators on silicon, germanium and other cubic channels", "design": {"channel": "GaSb", "host": "Si", "guest": null, "share": 0.4, "nitrogen": 0}, "what": "one periodic stack of amorphous SiO₂ and GaSb(001), with two interfaces", "formula": "Ga48O128Sb40Si58", "method": "A stack is periodic, with two abrupt interfaces on GaSb(001), and has no native oxide, interlayer, hydrogen or fixed charge. Both of the channel's faces end in Ga. The insulator has just enough extra anions to take the electrons of the faces' cut bonds. The insulator was melted and quenched between the faces by the learned potential PET-MAD, with every mass set to 25 u, under restraints that keep the channel whole, its back bonds free of anions, the anions apart and the film unpolarised. Then r²SCAN relaxed it for up to about eight steps at one k-point, with the channel's inner planes held, and lined up the two sides by the potentials at their atoms. The insulator's edges are medians over 6 cells of the glass alone, which PET-MAD quenched and r²SCAN relaxed. They are from PBE0 with 1/ε∞ of exact exchange, in one snapshot of PET-MAD's zero-point and 300 K vibrations. The channel's edges are HSE06's at r²SCAN's lattice, with the valence edge raised as spin–orbit coupling raises r²SCAN's. The code is our DFT code, but for the channel's lattice and spin–orbit shift and the glass's ε∞, which are VASP's.", "check_against_measurements": {"summary": "This method failed its check, against internal photoemission from one group on 12 channels and photoemission from seven groups on silicon. Between channels, a change in the insulator's conduction edge over the channel's valence edge was 0.68 eV off (root mean square), where 0.5 was allowed and predicting no change gives 0.70. A change of insulator was 0.69 eV off for electrons, against 0.64, and 0.87 for holes, against 0.92. Without silica, both were about twice as far off as predicting no change. Against internal photoemission, the conduction edges of insulators other than silica lay 0.5 eV too low on silicon, on average, and 0.5 eV too high on germanium. Barriers for holes were 0.7 eV too high on average, and Al₂O₃'s and HfO₂'s on silicon 0.9 to 2.3 eV too high. Nine of the alloy channels weren't compared, SiGe among them. The channel's gap, which the barrier for electrons subtracts, is unchecked, as are the density, the permittivity and the bonds.", "properties": {}}, "caveats": ["The potential feels no long-range field, and it sets where the ions near the interface end up, and so the interface's dipole. Melting eight pairs again in r²SCAN moved their mean barriers by up to 0.7 eV, and the standard errors leave that out.", "A stack has a gap if r²SCAN gives it over 0.3 eV at its one k-point. The others are averaged in, and the mean is unsound if they are the majority.", "By our own rule, a cell is partly crystallised if its cations' strongest Bragg peak is over half a perfect crystal's. Glassy ones have 0.15 to 0.4 of it, and some lie between.", "The hybrid's gaps of these glasses can miss those of real films by about 2 eV either way. Silica's is 9.9 eV against a measured 8.9 (Afanas'ev and Stesmans, 2000)."], "this_stack": {"electron_barrier_ev": 3.985, "hole_barrier_ev": 5.329, "r2scan_gap_at_one_k_point_ev": 1.153}, "mean_of_all_stacks": {"electron_barrier_ev": 3.884, "hole_barrier_ev": 5.429, "percent_with_a_gap": 70.0}, "partly_crystallised": false, "strongest_bragg_peak_of_the_cations": 0.2, "mean_atom_of_the_channel_faces": {"bonds_to_insulator_anions": 1.812, "bonds_to_insulator_cations": 0.125, "bonds_along_the_face": 0.0, "share_with_under_four_bonds": 0.312}, "largest_force_left_ev_angstrom": 0.131, "quench_ps": 13.8, "structure_from_learned_potential": {"lattice_angstrom": [[12.272, 0.0, 0.0], [0.0, 12.272, 0.0], [0.0, 0.0, 33.891]], "sites_fractional": [["Ga", 0.9822, 0.9754, 0.4395], ["Ga", 0.271, 0.2698, 0.4369], ["Ga", 0.9794, 0.3976, 0.4589], ["Ga", 0.2287, 0.7319, 0.4597], ["Ga", 0.5157, 0.9348, 0.4701], ["Ga", 0.7507, 0.2869, 0.4546], ["Ga", 0.5294, 0.5285, 0.4461], ["Ga", 0.7473, 0.7299, 0.4322], ["Sb", 0.1193, 0.3787, 0.4016], ["Sb", 0.3947, 0.1135, 0.4114], ["Sb", 0.1389, 0.8702, 0.4063], ["Sb", 0.3696, 0.6315, 0.4098], ["Sb", 0.6241, 0.3792, 0.4027], ["Sb", 0.87, 0.1366, 0.4094], ["Sb", 0.623, 0.8874, 0.4042], ["Sb", 0.9027, 0.6079, 0.4091], ["Ga", 0.9969, 0.2459, 0.3603], ["Ga", 0.2592, 0.0088, 0.3633], ["Ga", 0.0005, 0.7492, 0.3627], ["Ga", 0.2545, 0.5084, 0.3614], ["Ga", 0.4942, 0.2466, 0.3623], ["Ga", 0.7561, 0.0102, 0.3611], ["Ga", 0.4946, 0.7506, 0.3622], ["Ga", 0.7595, 0.5072, 0.3625], ["Sb", 0.125, 0.125, 0.3168], ["Sb", 0.375, 0.375, 0.3168], ["Sb", 0.125, 0.625, 0.3168], ["Sb", 0.375, 0.875, 0.3168], ["Sb", 0.625, 0.125, 0.3168], ["Sb", 0.875, 0.375, 0.3168], ["Sb", 0.625, 0.625, 0.3168], ["Sb", 0.875, 0.875, 0.3168], ["Ga", 0.0, 0.0, 0.2716], ["Ga", 0.25, 0.25, 0.2716], ["Ga", 0.0, 0.5, 0.2716], ["Ga", 0.25, 0.75, 0.2716], ["Ga", 0.5, 0.0, 0.2716], ["Ga", 0.75, 0.25, 0.2716], ["Ga", 0.5, 0.5, 0.2716], ["Ga", 0.75, 0.75, 0.2716], ["Sb", 0.125, 0.375, 0.2263], ["Sb", 0.375, 0.125, 0.2263], ["Sb", 0.125, 0.875, 0.2263], ["Sb", 0.375, 0.625, 0.2263], ["Sb", 0.625, 0.375, 0.2263], ["Sb", 0.875, 0.125, 0.2263], ["Sb", 0.625, 0.875, 0.2263], ["Sb", 0.875, 0.625, 0.2263], ["Ga", 0.0, 0.25, 0.1811], ["Ga", 0.25, 0.0, 0.1811], ["Ga", 0.0, 0.75, 0.1811], ["Ga", 0.25, 0.5, 0.1811], ["Ga", 0.5, 0.25, 0.1811], ["Ga", 0.75, 0.0, 0.1811], ["Ga", 0.5, 0.75, 0.1811], ["Ga", 0.75, 0.5, 0.1811], ["Sb", 0.125, 0.125, 0.1358], ["Sb", 0.375, 0.375, 0.1358], ["Sb", 0.125, 0.625, 0.1358], ["Sb", 0.375, 0.875, 0.1358], ["Sb", 0.625, 0.125, 0.1358], ["Sb", 0.875, 0.375, 0.1358], ["Sb", 0.625, 0.625, 0.1358], ["Sb", 0.875, 0.875, 0.1358], ["Ga", 0.996, 0.0055, 0.0915], ["Ga", 0.26, 0.2407, 0.0912], ["Ga", 0.0051, 0.4997, 0.0908], ["Ga", 0.2492, 0.7483, 0.0884], ["Ga", 0.5058, 0.9944, 0.0888], ["Ga", 0.7434, 0.2527, 0.0895], ["Ga", 0.5039, 0.4963, 0.087], ["Ga", 0.7474, 0.7508, 0.0916], ["Sb", 0.1578, 0.3885, 0.0498], ["Sb", 0.3705, 0.1074, 0.0443], ["Sb", 0.1022, 0.865, 0.0482], ["Sb", 0.3964, 0.6446, 0.0436], ["Sb", 0.6207, 0.3623, 0.039], ["Sb", 0.882, 0.1403, 0.0474], ["Sb", 0.6419, 0.8812, 0.0426], ["Sb", 0.8662, 0.6173, 0.05], ["Ga", 0.0054, 0.3006, 0.0098], ["Ga", 0.2204, 0.9887, 0.0041], ["Ga", 0.9179, 0.7915, 0.0072], ["Ga", 0.3102, 0.4869, 0.0019], ["Ga", 0.4815, 0.2272, 0.9932], ["Ga", 0.8184, 0.9705, 0.0018], ["Ga", 0.5482, 0.7411, 0.9923], ["Ga", 0.7244, 0.5284, 0.9999], ["O", 0.1889, 0.3458, 0.6022], ["O", 0.292, 0.7813, 0.5044], ["O", 0.1389, 0.2349, 0.9162], ["Si", 0.6883, 0.6648, 0.8713], ["Si", 0.3095, 0.561, 0.5717], ["Si", 0.6192, 0.2684, 0.8186], ["Si", 0.2017, 0.3231, 0.8903], ["O", 0.7337, 0.6567, 0.746], ["O", 0.5208, 0.4123, 0.9222], ["Si", 0.0568, 0.3651, 0.6006], ["O", 0.5585, 0.6055, 0.706], ["O", 0.5071, 0.1869, 0.5932], ["O", 0.0303, 0.2827, 0.4868], ["O", 0.6058, 0.5633, 0.607], ["Si", 0.7644, 0.1249, 0.7011], ["O", 0.9417, 0.7077, 0.8238], ["O", 0.2035, 0.2824, 0.8456], ["O", 0.0563, 0.2704, 0.7126], ["O", 0.9824, 0.565, 0.9175], ["O", 0.4364, 0.0086, 0.7377], ["Si", 0.0312, 0.7557, 0.8543], ["O", 0.8644, 0.0779, 0.7952], ["Si", 0.9805, 0.8167, 0.5766], ["Si", 0.3935, 0.4024, 0.5084], ["Si", 0.8287, 0.8814, 0.5092], ["O", 0.4518, 0.1324, 0.8699], ["O", 0.6228, 0.923, 0.7598], ["O", 0.375, 0.9975, 0.9231], ["Si", 0.5611, 0.853, 0.9063], ["O", 0.0997, 0.4291, 0.7606], ["O", 0.5702, 0.9765, 0.6004], ["O", 0.754, 0.7752, 0.4931], ["O", 0.9233, 0.8898, 0.4768], ["O", 0.4274, 0.8373, 0.6344], ["Si", 0.4373, 0.1863, 0.5513], ["Si", 0.4961, 0.9359, 0.7707], ["O", 0.9079, 0.3127, 0.7652], ["O", 0.3163, 0.145, 0.805], ["O", 0.9594, 0.7073, 0.6028], ["Si", 0.202, 0.0822, 0.558], ["O", 0.827, 0.9122, 0.7445], ["O", 0.3208, 0.457, 0.5428], ["Si", 0.3676, 0.7134, 0.7828], ["Si", 0.0607, 0.5354, 0.7337], ["Si", 0.3274, 0.8972, 0.5218], ["O", 0.9873, 0.4343, 0.9842], ["Si", 0.8316, 0.2884, 0.8944], ["Si", 0.6761, 0.6692, 0.703], ["O", 0.9921, 0.2062, 0.9708], ["O", 0.3736, 0.3496, 0.6528], ["O", 0.7252, 0.3651, 0.8946], ["O", 0.7397, 0.6168, 0.6654], ["Si", 0.6951, 0.3276, 0.6749], ["O", 0.384, 0.1995, 0.707], ["O", 0.6875, 0.1623, 0.8347], ["O", 0.3069, 0.7898, 0.903], ["O", 0.5677, 0.3579, 0.8487], ["Si", 0.48, 0.0722, 0.9122], ["O", 0.6217, 0.6337, 0.5352], ["O", 0.8368, 0.4036, 0.466], ["Si", 0.8146, 0.1235, 0.8365], ["Si", 0.3208, 0.8719, 0.6584], ["O", 0.9944, 0.0681, 0.917], ["O", 0.1069, 0.1385, 0.5328], ["O", 0.6648, 0.7767, 0.8949], ["O", 0.3259, 0.3379, 0.9049], ["O", 0.8299, 0.0312, 0.8704], ["O", 0.182, 0.411, 0.6738], ["O", 0.7067, 0.1992, 0.4943], ["O", 0.0856, 0.8641, 0.8382], ["Si", 0.4417, 0.3147, 0.6921], ["O", 0.403, 0.6016, 0.761], ["Si", 0.9201, 0.4579, 0.9451], ["O", 0.2638, 0.8759, 0.9724], ["Si", 0.1746, 0.9515, 0.8543], ["Si", 0.4387, 0.1233, 0.8221], ["O", 0.0826, 0.0107, 0.6727], ["O", 0.485, 0.833, 0.8676], ["O", 0.4835, 0.0033, 0.811], ["O", 0.1618, 0.0694, 0.6032], ["O", 0.5167, 0.0865, 0.5338], ["O", 0.3299, 0.5161, 0.9493], ["O", 0.0305, 0.0012, 0.7536], ["Si", 0.5856, 0.0881, 0.5765], ["O", 0.3029, 0.7771, 0.6919], ["O", 0.2106, 0.8749, 0.6319], ["O", 0.2009, 0.6248, 0.5583], ["O", 0.8071, 0.5362, 0.8025], ["O", 0.5456, 0.8152, 0.5004], ["O", 0.2228, 0.9663, 0.5371], ["Si", 0.9291, 0.5842, 0.8067], ["Si", 0.9455, 0.584, 0.5856], ["O", 0.8874, 0.0945, 0.7139], ["O", 0.1216, 0.8472, 0.7176], ["O", 0.8811, 0.7166, 0.9617], ["Si", 0.3472, 0.0711, 0.7115], ["O", 0.617, 0.6156, 0.984], ["O", 0.7256, 0.1887, 0.7411], ["O", 0.07, 0.7861, 0.5431], ["O", 0.3112, 0.156, 0.5561], ["O", 0.6741, 0.6819, 0.8236], ["O", 0.1462, 0.6257, 0.7164], ["O", 0.1781, 0.9525, 0.902], ["Si", 0.7781, 0.3066, 0.7539], ["O", 0.9899, 0.5026, 0.8383], ["O", 0.704, 0.3364, 0.7915], ["O", 0.4856, 0.4859, 0.4941], ["O", 0.1448, 0.4438, 0.8909], ["Si", 0.6097, 0.4243, 0.8869], ["O", 0.581, 0.9849, 0.9078], ["O", 0.3148, 0.3663, 0.4726], ["Si", 0.1161, 0.9799, 0.7181], ["Si", 0.36, 0.8045, 0.8596], ["O", 0.8083, 0.1852, 0.9228], ["Si", 0.5521, 0.6461, 0.576], ["O", 0.7188, 0.4117, 0.6399], ["Si", 0.0639, 0.5356, 0.8761], ["Si", 0.1164, 0.9679, 0.6292], ["O", 0.9715, 0.7793, 0.8962], ["O", 0.82, 0.5516, 0.5946], ["O", 0.7553, 0.2114, 0.6654], ["Si", 0.4928, 0.87, 0.5951], ["O", 0.7112, 0.1189, 0.5679], ["O", 0.3422, 0.9991, 0.671], ["O", 0.394, 0.3498, 0.9814], ["O", 0.1144, 0.6539, 0.8653], ["O", 0.8957, 0.1485, 0.5275], ["O", 0.5119, 0.812, 0.9477], ["O", 0.4523, 0.2953, 0.5265], ["O", 0.1673, 0.086, 0.9695], ["Si", 0.2637, 0.4061, 0.6364], ["O", 0.3561, 0.7002, 0.8302], ["O", 0.5117, 0.2146, 0.7992], ["O", 0.1425, 0.0699, 0.8376], ["O", 0.001, 0.3085, 0.5632], ["O", 0.988, 0.5912, 0.5395], ["Si", 0.6306, 0.7179, 0.4998], ["O", 0.8113, 0.64, 0.887], ["O", 0.87, 0.854, 0.5531], ["Si", 0.8611, 0.0634, 0.9161], ["O", 0.6762, 0.8012, 0.6975], ["O", 0.381, 0.9673, 0.4856], ["O", 0.997, 0.4763, 0.6971], ["O", 0.5761, 0.7706, 0.5883], ["O", 0.9791, 0.5968, 0.7631], ["O", 0.5054, 0.1619, 0.9459], ["O", 0.7485, 0.3811, 0.7152], ["Si", 0.7676, 0.1189, 0.5243], ["Si", 0.5008, 0.5323, 0.7409], ["Si", 0.0411, 0.3078, 0.7582], ["O", 0.6969, 0.0135, 0.6942], ["Si", 0.1008, 0.6616, 0.5296], ["O", 0.2961, 0.5224, 0.6173], ["O", 0.2929, 0.9064, 0.8392], ["O", 0.7993, 0.4956, 0.9545], ["Si", 0.058, 0.3669, 0.6805], ["Si", 0.0065, 0.2212, 0.5276], ["O", 0.0144, 0.9148, 0.6055], ["Si", 0.7063, 0.9079, 0.7237], ["O", 0.4505, 0.8125, 0.7735], ["Si", 0.3955, 0.4068, 0.9365], ["O", 0.2251, 0.0498, 0.7298], ["O", 0.4062, 0.8871, 0.5601], ["Si", 0.9011, 0.0203, 0.7538], ["O", 0.006, 0.3159, 0.641], ["O", 0.6308, 0.646, 0.4584], ["Si", 0.7231, 0.5381, 0.6272], ["O", 0.8732, 0.2371, 0.8524], ["O", 0.4227, 0.6299, 0.5701], ["O", 0.5935, 0.5225, 0.7758], ["O", 0.8109, 0.9834, 0.9487], ["Si", 0.1927, 0.1782, 0.8172], ["O", 0.0276, 0.4939, 0.6038], ["O", 0.2483, 0.7451, 0.7666], ["O", 0.1059, 0.2202, 0.7844], ["O", 0.5676, 0.2967, 0.6799], ["Si", 0.9011, 0.6855, 0.9173], ["Si", 0.2822, 0.9037, 0.927], ["O", 0.6202, 0.5546, 0.8807], ["Si", 0.6981, 0.5985, 0.787], ["O", 0.4499, 0.4172, 0.7242], ["Si", 0.0769, 0.144, 0.943], ["Si", 0.2031, 0.7454, 0.722], ["O", 0.7554, 0.9914, 0.5086], ["O", 0.1244, 0.6463, 0.4831], ["O", 0.9285, 0.3655, 0.9112]]}, "structure_after_r2scan": {"lattice_angstrom": [[12.272, 0.0, 0.0], [0.0, 12.272, 0.0], [0.0, 0.0, 33.891]], "sites_fractional": [["Ga", 0.9885, 0.9685, 0.438], ["Ga", 0.2759, 0.2671, 0.4357], ["Ga", 0.9885, 0.3857, 0.4584], ["Ga", 0.2288, 0.7221, 0.4589], ["Ga", 0.5288, 0.9445, 0.4814], ["Ga", 0.762, 0.2751, 0.4545], ["Ga", 0.5324, 0.523, 0.4469], ["Ga", 0.7449, 0.7273, 0.4306], ["Sb", 0.124, 0.3745, 0.4006], ["Sb", 0.3983, 0.1107, 0.4119], ["Sb", 0.1447, 0.865, 0.4055], ["Sb", 0.3735, 0.6268, 0.4106], ["Sb", 0.6307, 0.3747, 0.4045], ["Sb", 0.8739, 0.1292, 0.4086], ["Sb", 0.6215, 0.8909, 0.4098], ["Sb", 0.9011, 0.6062, 0.4095], ["Ga", 0.9966, 0.2445, 0.3597], ["Ga", 0.2612, 0.0094, 0.3629], ["Ga", 0.9988, 0.7476, 0.3625], ["Ga", 0.2565, 0.5093, 0.361], ["Ga", 0.496, 0.2478, 0.3628], ["Ga", 0.7519, 0.0054, 0.3619], ["Ga", 0.4964, 0.754, 0.3639], ["Ga", 0.7594, 0.5057, 0.3623], ["Sb", 0.125, 0.125, 0.3168], ["Sb", 0.375, 0.375, 0.3168], ["Sb", 0.125, 0.625, 0.3168], ["Sb", 0.375, 0.875, 0.3168], ["Sb", 0.625, 0.125, 0.3168], ["Sb", 0.875, 0.375, 0.3168], ["Sb", 0.625, 0.625, 0.3168], ["Sb", 0.875, 0.875, 0.3168], ["Ga", 0.0, 0.0, 0.2716], ["Ga", 0.25, 0.25, 0.2716], ["Ga", 0.0, 0.5, 0.2716], ["Ga", 0.25, 0.75, 0.2716], ["Ga", 0.5, 0.0, 0.2716], ["Ga", 0.75, 0.25, 0.2716], ["Ga", 0.5, 0.5, 0.2716], ["Ga", 0.75, 0.75, 0.2716], ["Sb", 0.125, 0.375, 0.2263], ["Sb", 0.375, 0.125, 0.2263], ["Sb", 0.125, 0.875, 0.2263], ["Sb", 0.375, 0.625, 0.2263], ["Sb", 0.625, 0.375, 0.2263], ["Sb", 0.875, 0.125, 0.2263], ["Sb", 0.625, 0.875, 0.2263], ["Sb", 0.875, 0.625, 0.2263], ["Ga", 0.0, 0.25, 0.1811], ["Ga", 0.25, 0.0, 0.1811], ["Ga", 0.0, 0.75, 0.1811], ["Ga", 0.25, 0.5, 0.1811], ["Ga", 0.5, 0.25, 0.1811], ["Ga", 0.75, 0.0, 0.1811], ["Ga", 0.5, 0.75, 0.1811], ["Ga", 0.75, 0.5, 0.1811], ["Sb", 0.125, 0.125, 0.1358], ["Sb", 0.375, 0.375, 0.1358], ["Sb", 0.125, 0.625, 0.1358], ["Sb", 0.375, 0.875, 0.1358], ["Sb", 0.625, 0.125, 0.1358], ["Sb", 0.875, 0.375, 0.1358], ["Sb", 0.625, 0.625, 0.1358], ["Sb", 0.875, 0.875, 0.1358], ["Ga", 0.9891, 0.0088, 0.0919], ["Ga", 0.2618, 0.2388, 0.0916], ["Ga", 0.0109, 0.4933, 0.0922], ["Ga", 0.246, 0.7499, 0.0886], ["Ga", 0.5084, 0.9928, 0.0891], ["Ga", 0.7361, 0.2592, 0.0908], ["Ga", 0.5009, 0.498, 0.0873], ["Ga", 0.7518, 0.7498, 0.0913], ["Sb", 0.1607, 0.3863, 0.0492], ["Sb", 0.3676, 0.1004, 0.0445], ["Sb", 0.0956, 0.8701, 0.046], ["Sb", 0.392, 0.6447, 0.0427], ["Sb", 0.6113, 0.3597, 0.0379], ["Sb", 0.8787, 0.1539, 0.049], ["Sb", 0.6414, 0.876, 0.0401], ["Sb", 0.8585, 0.5972, 0.0517], ["Ga", 0.0077, 0.3009, 0.0097], ["Ga", 0.2213, 0.9878, 0.0019], ["Ga", 0.9553, 0.7373, 0.0085], ["Ga", 0.3077, 0.4852, 0.0014], ["Ga", 0.4715, 0.2206, 0.9928], ["Ga", 0.7823, 0.0103, 0.003], ["Ga", 0.541, 0.7328, 0.9916], ["Ga", 0.7155, 0.5183, 0.9984], ["O", 0.19, 0.3302, 0.6022], ["O", 0.2934, 0.7656, 0.5045], ["O", 0.1333, 0.2423, 0.9173], ["Si", 0.6817, 0.6554, 0.8717], ["Si", 0.3196, 0.5339, 0.5704], ["Si", 0.6168, 0.2549, 0.8198], ["Si", 0.1986, 0.3231, 0.8893], ["O", 0.7292, 0.6441, 0.7467], ["O", 0.5183, 0.4034, 0.9232], ["Si", 0.0588, 0.3544, 0.5999], ["O", 0.5549, 0.5933, 0.7066], ["O", 0.5284, 0.1709, 0.5833], ["O", 0.0355, 0.2664, 0.4852], ["O", 0.611, 0.5463, 0.6059], ["Si", 0.7607, 0.1121, 0.7033], ["O", 0.9317, 0.701, 0.8219], ["O", 0.1969, 0.2758, 0.8455], ["O", 0.0509, 0.2604, 0.7122], ["O", 0.9795, 0.5626, 0.9163], ["O", 0.4345, 0.9938, 0.7381], ["Si", 0.0201, 0.7523, 0.8521], ["O", 0.8634, 0.0637, 0.7974], ["Si", 0.9924, 0.8027, 0.5765], ["Si", 0.4032, 0.3828, 0.5061], ["Si", 0.8443, 0.866, 0.5067], ["O", 0.4457, 0.1243, 0.8698], ["O", 0.6188, 0.9078, 0.7618], ["O", 0.3663, 0.9855, 0.9205], ["Si", 0.5515, 0.8439, 0.906], ["O", 0.0949, 0.419, 0.76], ["O", 0.5732, 0.9598, 0.5978], ["O", 0.765, 0.7626, 0.4929], ["O", 0.9373, 0.8725, 0.4737], ["O", 0.4302, 0.8285, 0.6359], ["Si", 0.453, 0.1612, 0.5434], ["Si", 0.4917, 0.9222, 0.772], ["O", 0.9047, 0.3009, 0.7661], ["O", 0.313, 0.1389, 0.8048], ["O", 0.9642, 0.6965, 0.6036], ["Si", 0.2139, 0.0678, 0.5584], ["O", 0.8235, 0.8993, 0.7464], ["O", 0.3448, 0.4219, 0.5466], ["Si", 0.3622, 0.6999, 0.7836], ["Si", 0.0556, 0.5248, 0.733], ["Si", 0.326, 0.8819, 0.5218], ["O", 0.9926, 0.4309, 0.9815], ["Si", 0.8291, 0.2809, 0.8954], ["Si", 0.6725, 0.6569, 0.7035], ["O", 0.997, 0.1955, 0.9741], ["O", 0.3715, 0.3327, 0.6538], ["O", 0.721, 0.3546, 0.8965], ["O", 0.7367, 0.6046, 0.6661], ["Si", 0.6938, 0.3151, 0.6761], ["O", 0.3842, 0.186, 0.7084], ["O", 0.6848, 0.1484, 0.8359], ["O", 0.2996, 0.7763, 0.9033], ["O", 0.5646, 0.3436, 0.85], ["Si", 0.4716, 0.062, 0.9118], ["O", 0.6296, 0.6249, 0.5352], ["O", 0.8461, 0.3942, 0.4649], ["Si", 0.8124, 0.1112, 0.8385], ["Si", 0.3222, 0.8588, 0.6598], ["O", 0.9985, 0.0686, 0.9167], ["O", 0.129, 0.1435, 0.5356], ["O", 0.6549, 0.7667, 0.895], ["O", 0.3233, 0.3375, 0.9031], ["O", 0.8292, 0.0222, 0.8736], ["O", 0.1801, 0.3985, 0.6733], ["O", 0.728, 0.1904, 0.497], ["O", 0.0725, 0.8615, 0.8356], ["Si", 0.4402, 0.3014, 0.6932], ["O", 0.3982, 0.5892, 0.7612], ["Si", 0.9196, 0.4541, 0.9439], ["O", 0.2559, 0.8684, 0.972], ["Si", 0.1667, 0.941, 0.8535], ["Si", 0.4343, 0.1135, 0.8222], ["O", 0.0849, 0.9996, 0.6725], ["O", 0.4759, 0.8235, 0.8672], ["O", 0.4754, 0.9918, 0.8116], ["O", 0.1753, 0.0557, 0.604], ["O", 0.5381, 0.0578, 0.5269], ["O", 0.3311, 0.5144, 0.9489], ["O", 0.0281, 0.9882, 0.7537], ["Si", 0.6029, 0.0648, 0.5723], ["O", 0.3037, 0.764, 0.6932], ["O", 0.2127, 0.8593, 0.633], ["O", 0.2106, 0.5887, 0.5529], ["O", 0.8016, 0.5252, 0.8031], ["O", 0.5637, 0.8168, 0.5067], ["O", 0.22, 0.9516, 0.5366], ["Si", 0.9227, 0.5762, 0.8057], ["Si", 0.9508, 0.5729, 0.5865], ["O", 0.8836, 0.0818, 0.716], ["O", 0.1211, 0.8362, 0.7174], ["O", 0.8855, 0.7179, 0.9618], ["Si", 0.3453, 0.0582, 0.7127], ["O", 0.6201, 0.6154, 0.9804], ["O", 0.7221, 0.1766, 0.743], ["O", 0.0877, 0.7652, 0.5464], ["O", 0.333, 0.1245, 0.555], ["O", 0.6687, 0.6721, 0.8239], ["O", 0.1416, 0.6151, 0.716], ["O", 0.1683, 0.9358, 0.9011], ["Si", 0.7747, 0.2948, 0.7555], ["O", 0.9864, 0.4978, 0.8375], ["O", 0.7019, 0.3244, 0.7933], ["O", 0.496, 0.4684, 0.4945], ["O", 0.1439, 0.4448, 0.8889], ["Si", 0.6058, 0.4131, 0.8876], ["O", 0.5737, 0.9756, 0.9075], ["O", 0.3147, 0.3675, 0.4714], ["Si", 0.1145, 0.9687, 0.7183], ["Si", 0.3515, 0.791, 0.8598], ["O", 0.8105, 0.1794, 0.9252], ["Si", 0.5567, 0.6297, 0.5752], ["O", 0.7215, 0.3984, 0.6413], ["Si", 0.0606, 0.5344, 0.8746], ["Si", 0.1228, 0.9561, 0.6293], ["O", 0.9614, 0.7759, 0.8941], ["O", 0.8263, 0.5386, 0.5968], ["O", 0.7529, 0.198, 0.6673], ["Si", 0.4923, 0.8542, 0.5952], ["O", 0.7296, 0.0904, 0.5668], ["O", 0.3393, 0.9867, 0.6722], ["O", 0.3852, 0.343, 0.9804], ["O", 0.1071, 0.6538, 0.8631], ["O", 0.9174, 0.1269, 0.5291], ["O", 0.5019, 0.8053, 0.9475], ["O", 0.4571, 0.2623, 0.5144], ["O", 0.179, 0.0855, 0.9654], ["Si", 0.2637, 0.3908, 0.6365], ["O", 0.3506, 0.6854, 0.8309], ["O", 0.5108, 0.2017, 0.7992], ["O", 0.1417, 0.0625, 0.8383], ["O", 0.004, 0.3038, 0.5613], ["O", 0.9921, 0.5785, 0.5404], ["Si", 0.6396, 0.7135, 0.501], ["O", 0.8046, 0.6339, 0.8883], ["O", 0.8865, 0.8402, 0.5506], ["Si", 0.8665, 0.059, 0.9182], ["O", 0.6728, 0.7891, 0.6987], ["O", 0.3828, 0.9527, 0.4869], ["O", 0.9941, 0.4656, 0.696], ["O", 0.5736, 0.7529, 0.5903], ["O", 0.9721, 0.5857, 0.762], ["O", 0.4954, 0.1501, 0.946], ["O", 0.7443, 0.3687, 0.7168], ["Si", 0.789, 0.1022, 0.5236], ["Si", 0.4967, 0.5203, 0.7415], ["Si", 0.0372, 0.2973, 0.7579], ["O", 0.6926, 0.0011, 0.6966], ["Si", 0.1082, 0.6422, 0.529], ["O", 0.3004, 0.5051, 0.6168], ["O", 0.2828, 0.8904, 0.8385], ["O", 0.8004, 0.493, 0.9547], ["Si", 0.0552, 0.3558, 0.6797], ["Si", 0.0197, 0.2113, 0.5275], ["O", 0.0226, 0.9047, 0.6044], ["Si", 0.7026, 0.8947, 0.7256], ["O", 0.4448, 0.7994, 0.7747], ["Si", 0.3916, 0.4024, 0.9362], ["O", 0.223, 0.0385, 0.7309], ["O", 0.4035, 0.8722, 0.561], ["Si", 0.8987, 0.0068, 0.7556], ["O", 0.005, 0.3046, 0.6399], ["O", 0.6282, 0.6462, 0.4589], ["Si", 0.7262, 0.5244, 0.6279], ["O", 0.8687, 0.2266, 0.8536], ["O", 0.4283, 0.6092, 0.5682], ["O", 0.5886, 0.5106, 0.7766], ["O", 0.8231, 0.9806, 0.9534], ["Si", 0.1894, 0.1707, 0.8173], ["O", 0.0344, 0.484, 0.6047], ["O", 0.243, 0.7313, 0.7673], ["O", 0.1036, 0.21, 0.7838], ["O", 0.5658, 0.2856, 0.68], ["Si", 0.8965, 0.6817, 0.9171], ["Si", 0.2741, 0.8916, 0.9262], ["O", 0.6163, 0.5429, 0.8799], ["Si", 0.6925, 0.5874, 0.7878], ["O", 0.4471, 0.4047, 0.7249], ["Si", 0.0806, 0.1441, 0.9432], ["Si", 0.2008, 0.7333, 0.7223], ["O", 0.7741, 0.9785, 0.5052], ["O", 0.1236, 0.6355, 0.4819], ["O", 0.9256, 0.3613, 0.9102]]}, "definitions": "The barrier for holes is the channel's valence edge less the insulator's, and that for electrons is the insulator's conduction edge less the channel's. By our own rule, the glass's valence edge passes over one filled level for every 20 anions, which in oxides usually puts it 0.2 to 0.7 eV under the highest, and with nitrogen can put it further. Its conduction edge passes over up to as many empty levels that are spread over fewer than ten atoms.", "run_times": ["r²SCAN and HSE06 on the channel's crystal in our DFT code (8 atoms): 64 s on 16 vCPUs (AMD EPYC).", "melt, quench and vibrations of the glass with PET-MAD, 6 runs (117 atoms): 2,438 to 2,602 s each on 4 vCPUs (AMD EPYC).", "r²SCAN relaxation of the glass in our DFT code, 6 runs (117 atoms): 114 to 294 s each on 16 vCPUs (AMD EPYC, Intel Xeon).", "levels of the glass in our DFT code, once with HSE06 and twice with dielectric-dependent PBE0, 6 runs (117 atoms): 205 to 374 s each on 16 vCPUs (AMD EPYC, Intel Xeon).", "melt and quench of the insulator on the channel with PET-MAD, 10 runs (274 atoms): 615 to 1,414 s each on 16 vCPUs (AMD EPYC, Intel Xeon).", "r²SCAN relaxation of the stack in our DFT code, 10 runs (274 atoms): 260 to 654 s each on 16 vCPUs (AMD EPYC, Intel Xeon)."]}